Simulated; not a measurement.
{"formula": "Ca3InN3", "space_group": "Cmcm", "property": "Bader charges", "method": {"name": "r²SCAN, with Bader's analysis of the density", "program": "our DFT code", "known_error": "In our tests on over 100 crystals, our DFT code's and VASP's mean charges of an element differed by 0.01 e in the median, and by about 0.3 e at most, in perchlorates, where our DFT code's match a calculation with all the electrons."}, "notes": ["Sites are numbered by element in the order of the structure's list, and are given only where an element's atoms differ by 0.05 e or more.", "A Bader charge is not an oxidation state: in a salt it's usually smaller, and in an alloy it also counts how the atoms share the space.", "Our own script averages the atoms' charges, and gives any maximum of the density on a bond between two like atoms of a non-metal or metalloid to those atoms."], "caution": "The crystal's structure or ground state is in some doubt; see the notes after the results.", "structure": {"cell": {"a": 9.132, "b": 10.407, "c": 5.031}, "sites": [["Ca", "4c", 0, 0.1026, 0.25], ["Ca", "8g", 0.2464, 0.3791, 0.25], ["In", "4c", 0, 0.6707, 0.25], ["N", "4c", 0, 0.881, 0.25], ["N", "8g", 0.2227, 0.6233, 0.25]], "relaxed_in": "r²SCAN", "starting_structure": "a calculated one from the Open Quantum Materials Database"}, "values": {"mean_charges_e": {"Ca": 1.44, "In": 0.92, "N": -1.75}, "charges_of_unlike_sites_e": {"N1": -1.81, "N2": -1.72}, "mean_basin_volumes_Å3": {"Ca": 13.2, "In": 24.6, "N": 18.4}}, "ground_state": {"method": "r²SCAN", "program": "our DFT code", "energy_above_hull_meV_per_atom": 57, "magnetic_order": "none"}, "notes_on_the_results": {"notes": ["The remaining notes are on the crystal's structure and ground state.", "In r²SCAN, a gap as narrow as this crystal's is often half the real one, or less."]}, "run_times": {"this_property": ["Our DFT code, r²SCAN single point with Bader charges (14 atoms, 168 k-points): 18 s on 4 vCPUs (AMD EPYC)."]}}